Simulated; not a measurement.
{"formula": "PtSb", "space_group": "P6_3/mmc", "property": "optical response and colour of a metal", "method": {"name": "r²SCAN", "program": "dft", "known_error": "In our tests on 21 metals, its reflectance near 633 nm missed the measured one by 4 percentage points in the median, but by 19 to 28 in copper, TiN and AuAl₂, and in an earlier test by 38 in VN."}, "notes": ["The spectrum is that of independent particles, without local fields or spin–orbit coupling. The free electrons' damping isn't calculated, but taken as 0.1 eV. The transitions between bands are smeared by 0.1 eV, and their lifetimes, which would smooth peaks and dips, are left out.", "A reflectance is a flat surface's at normal incidence, and the colour is that of its mirror reflection in daylight. They and ε are means over polarisations. The film is free-standing and has that mean ε, and the sunlight is AM1.5G. The sphere is far smaller than the wavelength, and a value for a range is a mean over photon energy.", "The lowest plasmon is taken as the first energy at which ε₁ rises through zero with an ε₂ under 2, or under 5 if that zero is sharp. The strongest peak of energy loss can lie far higher. Over 8 eV ε₁ often grazes zero, so the plasmon can be many eV wide, and another zero could have counted. Its energy hasn't been tested against measurement."], "values": {"unscreened_plasma_energy_of_free_electrons_eV": 6.52, "polarisation_of_plasmon_and_onset": "none, as they are those of the mean ε", "lowest_plasmon_eV": 15.79, "interband_onset_eV": null, "reflectance_percent": {"450 nm": 62, "550 nm": 67, "633 nm": 70, "650 nm": 71}, "permittivity_at_633_nm": {"ε1": -15, "ε2": 18}, "interband_ε2": {"0.5 eV": 47, "0.75 eV": 47, "1 eV": 49, "1.25 eV": 37, "1.5 eV": 32, "2 eV": 17, "3 eV": 7.6, "5 eV": 8.2}, "plasmonic_quality_−ε1/ε2_at_633_nm": 0.79, "colour_CIELAB": {"L*": 86, "a*": -1, "b*": 6, "C*": 6}, "sunlight_absorbed_by_an_opaque_piece_percent": 29, "daylight_through_a_10_nm_film_percent": 25, "width_of_hyperbolic_range_eV": 0.0, "absorption_of_a_small_sphere_in_water_um2_per_um3": {"400 to 700 nm": 21, "700 to 1350 nm": 3.3}, "mean_interband_ε2_from_800_to_2500_nm": 42}, "structure": {"cell": {"a": 4.179, "c": 5.528}, "sites": [["Pt", "2a", 0, 0, 0], ["Sb", "2c", "1/3", "2/3", 0.25]], "relaxed_in": "r²SCAN", "starting_structure": "a measured one from the Crystallography Open Database"}, "ground_state": {"method": "r²SCAN", "program": "dft", "energy_above_hull_meV_per_atom": 12, "magnetic_order": "none"}, "notes_on_the_results": {"notes": ["The DFT code found the electrons' ground state again for the spectrum, with its own PAW datasets, at the structure that an earlier build had relaxed. The spectrum's ε₁ includes, at each photon energy, the part from the empty bands above those that are summed, and from the atoms' cores where their datasets allow that.", "The mean ε₁ first rises through zero at 3.46 eV, but with an ε₂ of 7.4 that is too damped to count as a plasmon. The lowest zero that is sharp, or has little loss, is the plasmon at 15.79 eV. By axis, the lowest plasmons are: none under 8 eV (a zero at 3.57 eV is too damped) across c and 3.32 eV along c.", "Up to 8 eV, the mean ε₂ of the transitions between bands has a local peak of 9.6 at 4.5 eV. It is already over 1 at 0.3 eV, the lowest energy that is looked at, so no onset is given. A clear window, in which it stays under 1 just above the plasmon, is looked for only where the plasmon lies under 5 eV.", "At 633 nm, by axis, ε is −17 + 19i across c and −9.0 + 18i along c. Depending on the polarisation, it reflects 74% across c and 63% along c, a contrast of 10 points by the unrounded values.", "Between 0.5 and 5 eV, a small sphere of it in water absorbs with its most prominent peak at 3.20 eV, where its cross-section for each volume is 47 μm² per μm³ and ε is −1.5 + 4.3i for the polarisation that absorbs most. By 5 eV that cross-section has risen further, to 59. The sphere's plasmon needs ε₁ near −3.5 and a small ε₂.", "From 3.66 eV to 5.35 eV, ε₁ is negative for one polarisation and positive for another, and that is the widest of several such stretches. But to count as hyperbolic it has to be larger in size than ε₂ in both, and no such range is 0.05 eV wide. Within that stretch it comes nearest at 3.92 eV, where ε is −2.4 + 10i across c and 4.1 + 7.7i along c.", "ε₁ only grazes zero at the plasmon of 15.79 eV, so a small change in ε₁ would remove that crossing. At energies just above the plasmon it stays under 0.05, and it turns negative again at 16.07 eV. Its widest positive stretch after that is from 17.20 eV to the spectrum's end, at 24.00 eV."]}, "run_times": {"this_property": ["r²SCAN single point with independent-particle optics (4 atoms, 968 k-points, 36 empty bands, k·p interpolation between the k-points): 18 s on 16 vCPUs (Intel Xeon)."]}}